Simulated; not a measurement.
{"formula": "Cu3Au", "space_group": "P6_3/mmc", "property": "electric field gradients and quadrupole couplings", "method": {"name": "r²SCAN", "program": "dft", "known_error": "These runs use's own PAW data, which differ from the ground state's."}, "notes": ["The gradients are for atoms at rest. Vzz is the tensor's principal value of largest size. A coupling is the size of eQVzz/h, for the isotope's tabulated quadrupole moment Q (Stone, IAEA, INDC(NDS)-0833, 2021).", "Spin–orbit coupling is left out, which can move the gradients at and beside Au. In our tests it moved some heavy elements' by next to nothing, and Bi's in Bi₂Se₃ by over half."], "caution": "Some of these results are doubtful; see the notes after them.", "structure": {"cell": {"a": 5.286, "c": 4.303}, "sites": [["Cu", "6h", 0.839, 0.678, 0.25], ["Au", "2c", "1/3", "2/3", 0.25]], "relaxed_in": "r²SCAN", "starting_structure": "a calculated one from the Alexandria database"}, "values": {"sites": {"Cu": {"Vzz_1e21_V_per_m2": 0.81, "asymmetry": 0.42, "isotope": "63Cu", "quadrupole_coupling_size_MHz": 4.31, "highest_NQR_line_MHz": 2.22}, "Au": {"Vzz_1e21_V_per_m2": 3.79, "asymmetry": 0.0, "Vzz_axis": "along c", "isotope": "197Au", "quadrupole_coupling_size_MHz": 50.1, "highest_NQR_line_MHz": 25.1}}}, "ground_state": {"method": "r²SCAN", "program": "dft", "energy_above_hull_meV_per_atom": 8, "magnetic_order": "none"}, "notes_on_the_results": {"notes": ["At Au, a coarser mesh of k-points changes the gradient by 11%.", "By Löwdin's projections in the DFT code, Au's d orbitals hold 9.75 electrons, and dxy + dx²−y² − (dxz + dyz)/2 − dz² is −0.01, with z along the axis of Vzz. These counts move charge from anions to cations, so they compare only between sites with like neighbours, and to about 0.03 electron. A positive imbalance makes Vzz more positive, but uneven p orbitals, which aren't counted, often outweigh it.", "The gradient at Au is less sure than the known error says. Those of linear gold(I) were 11 to 38% too small, and those of square-planar gold(III) up to 1.9 mm/s off, most of all where the measured one is near zero.", "At Cu, a coarser mesh of k-points may change the gradient by up to a quarter, or by 0.04 × 10²¹ V/m² where it is small.", "The remaining notes are on the crystal's structure and ground state.", "The crystal lies 8 meV per atom above another structure of this formula, a measured one (COD 9013496) in space group Pm-3m."]}, "run_times": {"this_property": ["r²SCAN single point with electric field gradients (8 atoms, 4,864 k-points): 22 s on 4 vCPUs (AMD EPYC).", "r²SCAN single point with electric field gradients on a coarser k-mesh as a check (8 atoms, 2,160 k-points): 23 s on 4 vCPUs (Intel Xeon).", "r²SCAN single point (8 atoms, 1,200 k-points): 93 s on 4 vCPUs (Intel Xeon).", "Together these used 9.2 vCPU-minutes."]}}